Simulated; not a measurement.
{"formula": "Li3Fe2HP4O14", "space_group": "P-1", "property": "electric field gradients and quadrupole couplings", "method": {"name": "r²SCAN+U (U = 2.5 eV on Fe)", "program": "dft", "known_error": "In our tests on 74 crystals, none a known magnet or with a U, 83 quadrupole couplings lay typically 10% from the measured ones, but small ones can be far off, and in four salts with nearly degenerate d orbitals Fe's Mössbauer splittings were mostly 1.6 to 3 times too large."}, "notes": ["The gradients are for atoms at rest. Vzz is the tensor's principal value of largest size. A coupling is the size of eQVzz/h, for the isotope's tabulated quadrupole moment Q (Stone, IAEA, INDC(NDS)-0833, 2021). A site's number counts its element's sites in the structure's order.", "The gradients are those of the magnetic state, whose order, uneven filling of the orbitals or slight distortion can give a site a gradient or an asymmetry that the structure's symmetry forbids. Where it makes a site's atoms differ, the largest is given. An NQR line leaves out the hyperfine field of that order, which would split it.", "Our tests had no ²H. Where water or a CH₃, NH₃ or NH₄ group turns, a measured coupling is an average, and can be far smaller.", "The remaining notes are on the crystal's structure and ground state.", "In our tests on oxides, the gap in r²SCAN with a U missed measured ones by 0.5 eV on average, and was about as often too wide as too narrow.", "r²SCAN+U can choose the wrong magnetic order, or give one to a crystal that really has none."], "caution": "Some of these results are doubtful; see the notes after them.", "structure": {"cell": {"a": 4.949, "b": 4.895, "c": 12.68, "alpha": 84.66, "beta": 86.17, "gamma": 63.29}, "sites": [["Li", "1a", 0, 0, 0], ["Li", "2i", 0.2928, 0.1996, 0.428], ["Fe", "2i", -0.0138, 0.0797, 0.7493], ["H", "1c", 0, 0.5, 0], ["P", "2i", 0.3467, 0.4559, 0.6472], ["P", "2i", 0.3685, 0.3984, 0.8734], ["O", "2i", 0.0783, 0.7755, 0.6352], ["O", "2i", 0.2042, 0.2911, 0.9602], ["O", "2i", 0.2915, 0.7831, 0.123], ["O", "2i", 0.2544, 0.7407, 0.8638], ["O", "2i", 0.2789, 0.3074, 0.7626], ["O", "2i", 0.3547, 0.5324, 0.3415], ["O", "2i", 0.3548, 0.2327, 0.5721]], "relaxed_in": "r²SCAN+U (U = 2.5 eV on Fe)", "starting_structure": "a calculated one from the Materials Project"}, "values": {"sites": {"Li1": {"Vzz_1e21_V_per_m2": 0.111, "asymmetry": 0.47, "Vzz_axis": "at 79° to its shortest bond (to O)", "isotope": "7Li", "quadrupole_coupling_size_MHz": 0.108, "highest_NQR_line_MHz": 0.056}, "Li2": {"Vzz_1e21_V_per_m2": 0.085, "asymmetry": 0.86, "Vzz_axis": "at 67° to its shortest bond (to O)", "isotope": "7Li", "quadrupole_coupling_size_MHz": 0.082, "highest_NQR_line_MHz": 0.046}, "Fe": {"Vzz_1e21_V_per_m2": 16.2, "asymmetry": 0.53}, "H": {"Vzz_1e21_V_per_m2": 0.57, "asymmetry": 0.76, "isotope": "2H", "quadrupole_coupling_size_MHz": 0.039, "highest_NQR_line_MHz": 0.037}, "P1": {"Vzz_1e21_V_per_m2": 7.02, "asymmetry": 0.26}, "P2": {"Vzz_1e21_V_per_m2": 7.33, "asymmetry": 0.16}, "O1": {"Vzz_1e21_V_per_m2": 8.88, "asymmetry": 0.39, "isotope": "17O", "quadrupole_coupling_size_MHz": 5.49, "highest_NQR_line_MHz": 1.6}, "O2": {"Vzz_1e21_V_per_m2": 9.3, "asymmetry": 0.5, "isotope": "17O", "quadrupole_coupling_size_MHz": 5.76, "highest_NQR_line_MHz": 1.65}, "O3": {"Vzz_1e21_V_per_m2": 8.68, "asymmetry": 0.49, "isotope": "17O", "quadrupole_coupling_size_MHz": 5.38, "highest_NQR_line_MHz": 1.55}, "O4": {"Vzz_1e21_V_per_m2": 8.56, "asymmetry": 0.52, "isotope": "17O", "quadrupole_coupling_size_MHz": 5.3, "highest_NQR_line_MHz": 1.52}, "O5": {"Vzz_1e21_V_per_m2": -11.1, "asymmetry": 0.89, "isotope": "17O", "quadrupole_coupling_size_MHz": 6.9, "highest_NQR_line_MHz": 1.86}, "O6": {"Vzz_1e21_V_per_m2": 8.32, "asymmetry": 0.51, "isotope": "17O", "quadrupole_coupling_size_MHz": 5.15, "highest_NQR_line_MHz": 1.48}, "O7": {"Vzz_1e21_V_per_m2": 8.02, "asymmetry": 0.13, "isotope": "17O", "quadrupole_coupling_size_MHz": 4.96, "highest_NQR_line_MHz": 1.48}}}, "ground_state": {"method": "r²SCAN+U", "program": "dft", "energy_above_hull_meV_per_atom": 37, "magnetic_order": "antiferromagnetic"}, "notes_on_the_results": {"notes": ["Where the asymmetry is near 1, Vzz's sign and axis say little.", "The remaining notes are on the crystal's structure and ground state.", "The electrons with a U may settle in several states, and this is the lowest that a search found in this cell."]}, "run_times": {"this_property": ["r²SCAN+U single point with electric field gradients (48 atoms, 96 k-points, spin-polarised): 2.5 min on 16 vCPUs (Intel Xeon)."]}}